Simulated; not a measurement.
{"formula": "BaSrGeO4", "space_group": "P2_1/m", "property": "lattice thermal conductivity", "of": {"temperature_K": 300}, "method": {"name": "harmonic phonons by finite displacements in r²SCAN", "program": "Our DFT code for the forces and phonopy 4.13 for the interpolation, with our own scripts for the force constants and sums", "known_error": "In our tests of r²SCAN, 11 of 136 crystals with a measured structure had an imaginary mode, and in 7 crystals whose lowest mode was at 20i to 73i cm⁻¹, VASP's lay within 9 cm⁻¹ of it."}, "notes": ["The remaining notes are on the crystal's structure and ground state.", "The gap in r²SCAN is typically 20 to 30% too narrow, by our tests."], "caution": "Some of these results are doubtful; see the notes after them.", "structure": {"cell": {"a": 5.833, "b": 5.937, "c": 7.264, "beta": 109}, "sites": [["Ba", "2e", 0.203, 0.25, 0.427], ["Sr", "2e", 0.3057, 0.25, 0.9656], ["Ge", "2e", 0.7445, 0.25, 0.8094], ["O", "2e", 0.9167, 0.25, 0.0578], ["O", "2e", 0.9354, 0.25, 0.6645], ["O", "4f", 0.4571, 0.5188, 0.2414]], "relaxed_in": "r²SCAN", "starting_structure": "a calculated one from the Alexandria database"}, "values": {"conductivity_W_per_m_K": null}, "ground_state": {"method": "r²SCAN", "program": "our DFT code", "energy_above_hull_meV_per_atom": 62, "magnetic_order": "none"}, "notes_on_the_results": {"notes": ["No conductivity was calculated, since the Boltzmann equation needs every phonon to be real.", "There are imaginary modes at 4 of the 8 wavevectors that were calculated. The lowest calculated mode is 39i cm⁻¹ at Γ. It has 47% of its kinetic energy on Sr and 45% on O, and moves the atoms mostly along b. O moves furthest. So the crystal would distort at 0 K, unless zero-point motion prevents it. Heat can make such a structure stable, which harmonic phonons can't show.", "The remaining notes are on the crystal's structure and ground state.", "The crystal lies 62 meV per atom above another structure of this formula, one built by analogy with a form of SrPbGeO₄, in space group P2_12_12_1."]}, "run_times": {"this_property": ["Our DFT code, r²SCAN single point, 27 runs (14 atoms, 48 k-points): 17 to 21 s each on 4 vCPUs (AMD EPYC), summing to 8.7 min.", "Our DFT code, r²SCAN single point, 83 runs (28 atoms, 24 k-points): 7 to 15 s each on 16 vCPUs, summing to 15 min.", "Our DFT code, r²SCAN DFPT permittivity and Born charges with their ground state (14 atoms, 40 k-points, further k-points of its own for the field's response): 13 s on 16 vCPUs (AMD EPYC).", "phonopy, phonon spectrum and thermal properties from given force constants (14 atoms): 9 s on 4 vCPUs (Intel Xeon).", "phonopy, phonon density of states from given force constants (14 atoms): 4 s on 4 vCPUs (Intel Xeon).", "Together these used 4.7 vCPU-hours."]}}